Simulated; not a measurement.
{"formula": "C12H11N3", "space_group": "P2_1", "property": "spin–orbit splittings at the band edges", "method": {"name": "r²SCAN with spin–orbit coupling", "program": "dft", "known_error": "In our tests on 11 semiconductors with no atom heavier than tellurium, r²SCAN's split-off energies were typically 5% under the measured ones (in Carrier and Wei, arXiv:cond-mat/0403409), while its gaps are usually too narrow, and its spin splittings have had only one test against measurement (Sakano et al., arXiv:1205.3005)."}, "notes": ["The bands, and so the gap, were made self-consistent with spin–orbit coupling, with no atom moved.", "Coordinates of k are in the reciprocal axes of the conventional cell.", "The remaining notes are on the crystal's structure and ground state.", "In a crystal of molecules, the gap in r²SCAN+rVV10 was typically 35 to 45% narrower than by G₀W₀ in our tests."], "structure": {"cell": {"a": 9.625, "b": 5.086, "c": 11.063, "beta": 116.44}, "sites": [["C", "2a", 0.1234, -0.0104, 0.1821], ["C", "2a", 0.1392, 0.8561, 0.6857], ["C", "2a", 0.1445, 0.9634, 0.0662], ["C", "2a", 0.1479, 0.8967, 0.565], ["C", "2a", 0.2032, 0.1861, 0.2751], ["C", "2a", 0.2261, 0.6585, 0.7734], ["C", "2a", 0.2445, 0.1298, 0.0434], ["C", "2a", 0.2446, 0.7372, 0.533], ["C", "2a", 0.3042, 0.3534, 0.2543], ["C", "2a", 0.3253, 0.3242, 0.138], ["C", "2a", 0.3244, 0.5, 0.7419], ["C", "2a", 0.3322, 0.5401, 0.6198], ["H", "2a", 0.0447, 0.8593, 0.1991], ["H", "2a", 0.0637, 0.9785, 0.7112], ["H", "2a", 0.0789, 1.0499, 0.4966], ["H", "2a", 0.0817, 0.8127, -0.0072], ["H", "2a", 0.187, 0.2108, 0.3653], ["H", "2a", 0.2183, 0.6249, 0.867], ["H", "2a", 0.2521, 0.7678, 0.439], ["H", "2a", 0.2628, 0.1099, 0.954], ["H", "2a", 0.367, 0.5052, 0.3264], ["H", "2a", 0.4081, 0.4178, 0.5952], ["H", "2a", 0.4407, 0.4514, 0.0269], ["N", "2a", 0.4111, 0.3092, 0.8384], ["N", "2a", 0.426, 0.4857, 0.1122], ["N", "2a", 0.4949, 0.1697, 0.8016]], "relaxed_in": "r²SCAN+rVV10", "starting_structure": "a measured one from the Crystallography Open Database"}, "values": {"r²SCAN_gap_without_the_coupling_eV": 2.52, "r²SCAN_gap_with_the_coupling_eV": 2.52, "valence_top_at": "near k = (0.5, 0.42, 0)", "conduction_bottom_at": "Γ", "valence_spin_splitting_meV": 0, "conduction_spin_splitting_meV": 0, "conduction_spin_splitting_coefficient_α_eV_Å": "under 0.05"}, "ground_state": {"method": "r²SCAN+rVV10", "program": "dft", "energy_above_hull_meV_per_atom": 244, "magnetic_order": "none"}, "notes_on_the_results": {"notes": ["Without the coupling, neither edge is a threefold level that lies clear of the other bands, so no split-off energy is given.", "Spins at the valence edge: the band's two branches lie within 1 meV of each other. The edge lies 0.103 Å⁻¹ from the zone-boundary point k = (0.5, 0.5, 0), where time reversal makes them meet, and 12 meV higher than the band there. That is more than the splitting, so the edge has been moved by something else, and no linear coefficient describes it.", "Spins at the conduction edge: the band's two branches lie within 1 meV of each other. Near Γ they have no splitting that is linear in k, or one with a coefficient under 0.05 eV Å.", "The remaining notes are on the crystal's structure and ground state.", "Its volume ends 7% smaller than in the measured structure from which it began. The calculation leaves out thermal and zero-point expansion."]}, "run_times": {"this_property": ["r²SCAN single point, 2 runs (52 atoms): 10 s (24 k-points) and 23 s (96 k-points) on 16 vCPUs (AMD EPYC).", "r²SCAN single point with band energies, 2 runs (52 atoms, 24 k-points): 18 s (bands at 57 k-points) and 21 s (bands at 38 k-points) on 16 vCPUs.", "r²SCAN+SOC single point with band energies (52 atoms, 24 k-points, with a search for the band edges over many further k-points): 1.7 min on 16 vCPUs (AMD EPYC).", "Together these used 46 vCPU-minutes."]}}